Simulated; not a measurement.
{"series": "Loss of CO from Ru(CO)4Z (Z neutral) as a neutral molecule, in the gas", "what_changes": "the ligand Z, which stays", "about": "These values are gathered from the members' own records, and the series may have further members that aren't given here. A pair of members is compared in the methods that have both. The methods disagree on it if two put it in opposite orders, each by more than any stated margin, and it's otherwise too close to tell if one is within that margin. Signs are counted likewise. A percentage is null where the mean size is within the margin. Agreement between methods doesn't show that they're right.", "quantities": [{"quantity": "the reaction's enthalpy at 298 K, in kJ/mol", "methods_and_checks": ["Single points, in Gaussian bases, on PBE0-D3(BJ) structures, with shared vibrational and spin–orbit terms. CCSD(T) is in a triple-zeta basis, with MP2's correction to quadruple zeta. A member may never have been made. The check that follows covers only the members that are marked as within it. On 25 measured binding enthalpies of neutral ligands (mostly CO on transition metals, and amines and ethers on group 13), ωB97M-V is off by a mean of 13 kJ/mol (12%), and misses the marks that were set beforehand."], "members": [{"member": "Ru(C2H4)(CO)4 (Z = C2H4, ethylene)", "note": "It's within the check.", "ωB97M-V": 138.5, "PBE0-D3(BJ)": 146.2, "r²SCAN-D4": 151.0, "ωB97M(2)": 150.7, "CCSD(T)": 138.2}, {"member": "Ru(vtms)(CO)4 (Z = vtms, vinyltrimethylsilane)", "note": "It's within the check.", "ωB97M-V": 115.7, "PBE0-D3(BJ)": 132.3, "r²SCAN-D4": 136.7, "ωB97M(2)": 123.1, "CCSD(T)": 118.2}, {"member": "Ru(C2Me2)(CO)4 (Z = C2Me2, 2-butyne)", "note": "It's within the check.", "ωB97M-V": 87.1, "PBE0-D3(BJ)": 92.1, "r²SCAN-D4": 94.5, "ωB97M(2)": 94.5, "CCSD(T)": 87.9}, {"member": "Ru(CO)5 (Z = CO, carbonyl)", "note": "It's within the check.", "ωB97M-V": 125.8, "PBE0-D3(BJ)": 140.5, "r²SCAN-D4": 145.1, "ωB97M(2)": 138.5, "CCSD(T)": 124.1}, {"member": "Ru(CO)4(N2) (Z = N2, dinitrogen)", "note": "It's within the check.", "ωB97M-V": 108.1, "PBE0-D3(BJ)": 122.4, "r²SCAN-D4": 128.5, "ωB97M(2)": 118.3, "CCSD(T)": 105.0}, {"member": "Ru(CO)4(CNMe) (Z = CNMe, methyl isocyanide)", "note": "It's within the check.", "ωB97M-V": 126.5, "PBE0-D3(BJ)": 141.2, "r²SCAN-D4": 145.4, "ωB97M(2)": 137.4, "CCSD(T)": 123.4}, {"member": "Ru(CO)4(PF3) (Z = PF3, trifluorophosphine)", "note": "It's within the check.", "ωB97M-V": 136.4, "PBE0-D3(BJ)": 153.4, "r²SCAN-D4": 157.6, "ωB97M(2)": 149.5, "CCSD(T)": 136.0}, {"member": "Ru(CO)4(PH3) (Z = PH3, phosphine)", "note": "It's within the check.", "ωB97M-V": 129.7, "PBE0-D3(BJ)": 145.6, "r²SCAN-D4": 148.9, "ωB97M(2)": 139.1, "CCSD(T)": 126.0}, {"member": "Ru(CO)4(PMe3) (Z = PMe3, trimethylphosphine)", "note": "It's within the check.", "ωB97M-V": 141.6, "PBE0-D3(BJ)": 157.4, "r²SCAN-D4": 162.8, "ωB97M(2)": 152.4, "CCSD(T)": 138.0}, {"member": "Ru(CO)4(PEt3) (Z = PEt3, triethylphosphine)", "note": "It's within the check.", "ωB97M-V": 140.2, "PBE0-D3(BJ)": 155.2, "r²SCAN-D4": 160.3, "ωB97M(2)": 150.0, "CCSD(T)": 135.9}, {"member": "Ru(CO)4(NH3) (Z = NH3, ammine)", "note": "It's within the check.", "ωB97M-V": 108.3, "PBE0-D3(BJ)": 123.9, "r²SCAN-D4": 131.3, "ωB97M(2)": 114.6, "CCSD(T)": 101.5}, {"member": "Ru(CO)4(NMe3) (Z = NMe3, trimethylamine)", "note": "It's within the check.", "ωB97M-V": 111.8, "PBE0-D3(BJ)": 125.1, "r²SCAN-D4": 131.9, "ωB97M(2)": 118.4, "CCSD(T)": 105.0}, {"member": "Ru(CO)4(py) (Z = py, pyridine)", "note": "It's within the check.", "ωB97M-V": 108.8, "PBE0-D3(BJ)": 122.8, "r²SCAN-D4": 128.8, "ωB97M(2)": 115.2, "CCSD(T)": 102.2}, {"member": "Ru(CO)4(NCMe) (Z = NCMe, acetonitrile)", "note": "It's within the check. ", "ωB97M-V": 107.1, "PBE0-D3(BJ)": 121.2, "r²SCAN-D4": 126.7, "ωB97M(2)": 115.0, "CCSD(T)": 102.1}, {"member": "Ru(CO)4(OH2) (Z = OH2, aqua)", "note": "It's within the check.", "ωB97M-V": 98.0, "PBE0-D3(BJ)": 112.5, "r²SCAN-D4": 120.1, "ωB97M(2)": 103.4, "CCSD(T)": 90.7}, {"member": "Ru(CO)4(thf) (Z = thf, tetrahydrofuran)", "note": "It's within the check.", "ωB97M-V": 102.7, "PBE0-D3(BJ)": 116.5, "r²SCAN-D4": 123.6, "ωB97M(2)": 107.5, "CCSD(T)": 94.5}, {"member": "Ru(CO)4(SMe2) (Z = SMe2, dimethyl sulfide)", "note": "It's within the check.", "ωB97M-V": 113.0, "PBE0-D3(BJ)": 127.8, "r²SCAN-D4": 132.7, "ωB97M(2)": 122.0, "CCSD(T)": 108.6}], "agreement": {"margin": 4.0, "all methods": {"on_each_member's_sign": {"agree": 17, "disagree": 0}, "on_each_pair's_order": {"agree": 107, "disagree": 0, "too_close_to_tell": 29}}, "PBE0-D3(BJ) against ωB97M-V": {"on_each_member's_sign": {"agree": 17, "disagree": 0}, "on_each_pair's_order": {"agree": 111, "disagree": 0, "too_close_to_tell": 25}, "mean_difference": 13.9, "mean_absolute_difference_as_percent_of_the_mean_size": 11.8, "mean_absolute_difference_in_changes_between_members_as_percent_of_their_mean_size": 15.3}, "r²SCAN-D4 against ωB97M-V": {"on_each_member's_sign": {"agree": 17, "disagree": 0}, "on_each_pair's_order": {"agree": 111, "disagree": 0, "too_close_to_tell": 25}, "mean_difference": 19.2, "mean_absolute_difference_as_percent_of_the_mean_size": 16.3, "mean_absolute_difference_in_changes_between_members_as_percent_of_their_mean_size": 17.9}, "ωB97M(2) against ωB97M-V": {"on_each_member's_sign": {"agree": 17, "disagree": 0}, "on_each_pair's_order": {"agree": 113, "disagree": 0, "too_close_to_tell": 23}, "mean_difference": 8.84, "mean_absolute_difference_as_percent_of_the_mean_size": 7.5, "mean_absolute_difference_in_changes_between_members_as_percent_of_their_mean_size": 16.3}, "CCSD(T) against ωB97M-V": {"on_each_member's_sign": {"agree": 17, "disagree": 0}, "on_each_pair's_order": {"agree": 111, "disagree": 0, "too_close_to_tell": 25}, "mean_difference": -3.65, "mean_absolute_difference_as_percent_of_the_mean_size": 3.4, "mean_absolute_difference_in_changes_between_members_as_percent_of_their_mean_size": 19.0}}}, {"quantity": "the length of the bond that breaks, in Å", "methods_and_checks": ["Relaxed in PBE0-D3(BJ), in the DFT code. On 33 measured gas-phase bond lengths, PBE0-D3(BJ) is off by a mean of 0.009 Å (0.5%), and passes the marks that were set beforehand."], "members": [{"member": "Ru(C2H4)(CO)4 (Z = C2H4, ethylene)", "PBE0-D3(BJ)": 1.934}, {"member": "Ru(vtms)(CO)4 (Z = vtms, vinyltrimethylsilane)", "PBE0-D3(BJ)": 1.935}, {"member": "Ru(C2Me2)(CO)4 (Z = C2Me2, 2-butyne)", "PBE0-D3(BJ)": 1.937}, {"member": "Ru(CO)5 (Z = CO, carbonyl)", "PBE0-D3(BJ)": 1.942}, {"member": "Ru(CO)4(N2) (Z = N2, dinitrogen)", "PBE0-D3(BJ)": 1.948}, {"member": "Ru(CO)4(CNMe) (Z = CNMe, methyl isocyanide)", "PBE0-D3(BJ)": 1.934}, {"member": "Ru(CO)4(PF3) (Z = PF3, trifluorophosphine)", "PBE0-D3(BJ)": 1.941}, {"member": "Ru(CO)4(PH3) (Z = PH3, phosphine)", "PBE0-D3(BJ)": 1.932}, {"member": "Ru(CO)4(PMe3) (Z = PMe3, trimethylphosphine)", "PBE0-D3(BJ)": 1.922}, {"member": "Ru(CO)4(PEt3) (Z = PEt3, triethylphosphine)", "PBE0-D3(BJ)": 1.923}, {"member": "Ru(CO)4(NH3) (Z = NH3, ammine)", "PBE0-D3(BJ)": 1.936}, {"member": "Ru(CO)4(NMe3) (Z = NMe3, trimethylamine)", "PBE0-D3(BJ)": 1.933}, {"member": "Ru(CO)4(py) (Z = py, pyridine)", "PBE0-D3(BJ)": 1.939}, {"member": "Ru(CO)4(NCMe) (Z = NCMe, acetonitrile)", "PBE0-D3(BJ)": 1.94}, {"member": "Ru(CO)4(OH2) (Z = OH2, aqua)", "PBE0-D3(BJ)": 1.946}, {"member": "Ru(CO)4(thf) (Z = thf, tetrahydrofuran)", "PBE0-D3(BJ)": 1.943}, {"member": "Ru(CO)4(SMe2) (Z = SMe2, dimethyl sulfide)", "PBE0-D3(BJ)": 1.934}]}]}